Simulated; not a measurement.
{"step": "SiH3Cl* → SiH3* + Cl*", "covered_by": "Br*, 10 in the cell, or 7.4 a nm²", "face": "Mo₃Si(110)", "about": "Part of a network of reactions for the thermal atomic layer deposition of Mo3Si on itself. The slab was cut from the crystal at rev-vdW-DF2's lattice (a = 4.891 Å), and is 6.7 Å thick, with its lowest 44% of atoms held and Si outermost. In rev-vdW-DF2 it had the lowest surface energy of 15 endings of 5 low-index faces that aren't polar, each in its smallest cell, at chemical potentials midway between those of the film's equilibria with its two neighbouring solids. In rev-vdW-DF2's tests of this slab with Cl, CO and an adatom, a finer k-mesh than the energies' moved an energy of adsorption by up to 0.008 eV (0.5%), a wider cell (where the site was the same) by 0.005 eV (0.3%), and more held layers by 0.05 eV (3.1%), where the percentages are of those energies' mean size.", "method": "Plane-wave PAW DFT in our DFT code. rev-vdW-DF2 made the structures and vibrations, from starts that learned potentials proposed, and r²SCAN+rVV10, optB88-vdW and RPBE are single points on those structures. optB88-vdW is close kin to rev-vdW-DF2, so their agreement shows little. RPBE has no dispersion, so it binds large fragments too weakly, to the slab and to each other. A star marks what is adsorbed. Energies are electronic, with no zero-point energy unless they say so. PET-MAD ran with D3 dispersion. The slab is Mo48Si24, with its lowest 32 atoms held, in a cell of 1.35 nm² by 25 Å, with a dipole correction. Its k-mesh is 2×2 shifted for structures and 3×3 shifted for energies, which are extrapolated from a Gaussian smearing of 0.2 eV. Each energy had a search for lower electronic states. rev-vdW-DF2's also tested for a magnet, and the other methods have spin only where it found one. In a bond or a structure the slab's atoms are marked (s) and the layer's (l), and z is from the slab's highest atom under the layer alone. Atoms count as bonded within 1.22 times the sum of their covalent radii plus 0.1 Å, and hollows of different stacking aren't told apart. Wavenumbers are with the slab held still, so by the reduced mass the stretch of a bond to one of its atoms is too low, by up to about half where that atom is much the lighter. The layer is held still too, so the stretch of a heavy atom's bond to one of its light atoms can be several times too low. The layer's copies are spectators, and whatever the equation names is added to them. Every structure has that same count, which stay whole on the slab but are arranged anew, and its energy is taken against the layer alone, as its own search arranged it, which needn't be the lowest way. What is added can squeeze the spectators into the rest of a small cell, which can cost more than on a wide face at this coverage. Only a metal atom that is added, bare or in a complex, may bond to spectators, and not if one of its ligands is their like. Any other bond to one counts as another species, and so as another step. Whether such a layer would form, or last at a process's temperature, isn't tested here. Each reactant and product is at its lowest found, in a cell of its own with the whole layer. But SiH3Cl* was sought by landing the free molecule, so a lower form may lie behind a barrier. A path may pass through such a form, and the values still count from the given one.", "the_layer_alone_in_rev-vdW-DF2": {"copies_by_their_bonds": {"Br to 1 Mo and 1 Si": 6, "Br to 1 Mo": 2, "Br to 1 Si": 2}}, "search": "The learned potential PET-MAD began 18 scans and 40 guesses with the bonds half made, tried tops in 112 further arrangements of the spectators, and refined the lowest. DFT tried 2 of its lowest paths, and a lower one may exist. Moves between sites, of the spectators too, are taken to be faster than the step.", "known_errors": ["Against 15 barriers of small molecules on Ru, Rh, Ir and NiAl, derived from measurements (three are those of functionals that match molecular beams, one of them RPBE), the mean absolute error was 0.41 eV (46% of the mean size) in rev-vdW-DF2, 0.50 (55%) in r²SCAN+rVV10, 0.35 (39%) in optB88-vdW and 0.16 (18%) in RPBE. On average rev-vdW-DF2 put the 7 from the gas 0.56 eV (77%) too low, the 5 splittings on the surface 0.29 eV (31%) too low and the 3 recombinations 0.28 eV (22%) too high. In rev-vdW-DF2, 29 differences between them of over 0.2 eV (0.87 on average) were 58% off, and 86% had the right sign. So rev-vdW-DF2 missed our pass mark (0.2 eV and 25%, with differences under 50% off and 85% right in sign). RPBE met it. Trends between faces are barely tested. No measured case had a halogen, a precursor or a large ligand, or was on Mo or a silicide.", "That check is of clean faces. Among spectators only two values were checked, water's binding among O on Ru and CO's barrier to burning among O on Rh (with 0.44 of a layer, against the measured 0.5), and the mean absolute error was 0.18 eV (20% of the mean size) in rev-vdW-DF2, 0.33 (37%) in r²SCAN+rVV10, 0.18 (21%) in optB88-vdW and 0.27 (30%) in RPBE. These are too few for a pass.", "A lower arrangement may exist. A fragment that is no step's reactant has seldom had such a start.", "Of 161 random states and tops on covered faces, a search twice as long from another seed found one lower by over 0.1 eV for 29 (18%), by 1.12 eV at most, and only a higher one for 25. It found one for 1 of the 2 that had none.", "In 14 random cases with no spin in the narrower cells, VASP's r²SCAN+rVV10 gave the saddles' heights over their two ends within 0.008 eV of this program's on average (1.0% of their mean size), and 0.04 eV at worst."], "outcome": "The top is a saddle that was converged on DFT's forces, with a negative curvature along its mode. DFT relaxations from its two sides gave the structures before and after it. Those could stop at 0.05 eV/Å, so either may be a shelf and no true minimum.", "top_above_the_reactants_eV": {"covered": {"rev-vdW-DF2": 1.22, "r²SCAN+rVV10": 1.25, "optB88-vdW": 1.44, "RPBE": 2.27, "range": "1.05 eV, 68% of their mean size (0.22 eV without RPBE)"}, "clean": {"rev-vdW-DF2": 0.22, "r²SCAN+rVV10": 0.23, "optB88-vdW": 0.24, "RPBE": 0.29}}, "top_above_the_free_molecule_eV": {"covered": {"rev-vdW-DF2": 0.96, "r²SCAN+rVV10": 0.98, "optB88-vdW": 1.1, "RPBE": 2.4, "range": "1.44 eV, 106% of their mean size (0.14 eV without RPBE)", "signs": "agree"}, "clean": {"rev-vdW-DF2": -1.36, "r²SCAN+rVV10": -1.46, "optB88-vdW": -1.19, "RPBE": -0.61}}, "top_above_the_products_eV": {"covered": {"rev-vdW-DF2": 0.09, "r²SCAN+rVV10": 0.16, "optB88-vdW": 0.08, "RPBE": 0.01, "range": "0.15 eV, of values near zero (0.08 eV without RPBE)"}, "clean": {"rev-vdW-DF2": 0.13, "r²SCAN+rVV10": 0.14, "optB88-vdW": 0.11, "RPBE": 0.05}}, "reaction_energy_eV": {"covered": {"rev-vdW-DF2": 1.13, "r²SCAN+rVV10": 1.09, "optB88-vdW": 1.36, "RPBE": 2.26, "range": "1.17 eV, 80% of their mean size (0.27 eV without RPBE)", "signs": "agree"}, "clean": {"rev-vdW-DF2": 0.08, "r²SCAN+rVV10": 0.09, "optB88-vdW": 0.13, "RPBE": 0.23}}, "rise_of_the_top_from_the_clean_face_eV": {"rev-vdW-DF2": 2.32, "r²SCAN+rVV10": 2.44, "optB88-vdW": 2.29, "RPBE": 3.0, "range": "0.71 eV, 28% of their mean size (0.15 eV without RPBE)", "signs": "agree"}, "entrance": {"about": "A rough estimate of what it costs to get through the layer. PET-MAD pressed the molecule through the layer onto the slab and lifted it off in several ways, and DFT relaxed only the highest point of the lowest one or two, with the height of its centre held and springs that keep its bonds from stretching far, which can raise it. A point whose layer then moved by over 0.8 Å is passed over, so the easiest way in may be lower. It lay 1.8 Å from the slab. That is no saddle, it includes any rearranging of the layer, and the factor has no entropy.", "above_the_free_molecule_eV": {"rev-vdW-DF2": 0.62, "r²SCAN+rVV10": 0.56, "optB88-vdW": 0.72, "RPBE": 1.88, "range": "1.32 eV, 140% of their mean size (0.16 eV without RPBE)", "signs": "agree"}, "°C": [200, 300, 400], "log10_Boltzmann_factor": {"rev-vdW-DF2": [-6.6, -5.4, -4.6], "r²SCAN+rVV10": [-5.9, -4.9, -4.2], "optB88-vdW": [-7.7, -6.3, -5.4], "RPBE": [-20.0, -16.5, -14.1], "range": [14.1, 11.6, 9.9], "range_without_RPBE": [1.8, 1.4, 1.2]}}, "rates": {"about": "By transition-state theory, at kT/h over the highest in free energy of the top and the two sides, with no tunnelling, diffusion or count of equivalent paths. Where two fragments meet, a constant is per site, and is to be multiplied by both coverages. The adsorbate's atoms vibrate harmonically on a rigid slab, with imaginary modes and those under 50 cm⁻¹ raised to that, which understates the entropy of what is loosely bound. They leave out the layer's own vibrations and the entropy of its arrangements.", "°C": [200, 300, 400], "forward": {"rev-vdW-DF2_zero_point_change_to_the_top_eV": -0.02, "rev-vdW-DF2_prefactor_over_the_top_at_300_°C_per_s": "1.9e+10", "log10_rate_constant_per_s": {"rev-vdW-DF2": [-2.5, -0.3, 1.3], "r²SCAN+rVV10": [-2.9, -0.6, 1.0], "optB88-vdW": [-4.8, -2.2, -0.4], "RPBE": [-13.7, -9.5, -6.6], "range": [11.2, 9.2, 7.9], "range_without_RPBE": [2.3, 1.9, 1.7]}}, "backward": {"rev-vdW-DF2_zero_point_change_to_the_top_eV": -0.01, "rev-vdW-DF2_prefactor_over_the_top_at_300_°C_per_s": "4.0e+12", "log10_rate_constant_per_s": {"rev-vdW-DF2": [11.8, 11.9, 12.1], "r²SCAN+rVV10": [11.0, 11.3, 11.5], "optB88-vdW": [11.9, 12.0, 12.1], "RPBE": [12.7, 12.7, 12.7], "range": [1.7, 1.4, 1.2], "range_without_RPBE": [0.9, 0.7, 0.6]}}, "from_the_gas": {"about": "Of an ideal gas that is trapped at every collision, and then either leaves or takes this step, on 15 sites a nm². It assumes a free way to where the path begins, which may be a ready hole in the layer, so the real chance may be orders of magnitude lower, as by the entrance's factor.", "collisions_per_site_and_s_at_10_Pa": [9900.0, 9000.0, 8300.0], "log10_chance_per_collision_if_the_way_in_is_free": {"rev-vdW-DF2": [-15.1, -13.2, -11.8], "r²SCAN+rVV10": [-15.3, -13.3, -11.9], "optB88-vdW": [-16.5, -14.4, -12.8], "RPBE": [-30.4, -25.8, -22.5], "range": [15.3, 12.6, 10.7], "range_without_RPBE": [1.4, 1.2, 1.0]}}}, "in_rev-vdW-DF2": {"apart": {"SiH3Cl*": "it lies clear of the slab", "Cl*": "Cl to 1 Si", "SiH3*": "Si to 1 Mo and 1 Si; H to 1 Mo"}, "along_the_path": {"before": {"eV_against_the_top_on_the_structures_mesh": -0.48, "parting_Si1–Cl5_Å": 2.07, "bonded": "Si to 1 Mo; H to 1 Mo"}, "top": {"eV_against_the_top_on_the_structures_mesh": 0.0, "parting_Si1–Cl5_Å": 2.98, "bonded": "Si to 1 Mo and 1 Si; H to 1 Mo; Cl to 1 Si"}, "after": {"eV_against_the_top_on_the_structures_mesh": -0.05, "parting_Si1–Cl5_Å": 3.47, "bonded": "Si to 1 Mo and 1 Si; H to 1 Mo; Cl to 1 Si"}}, "at_the_top": {"bonds_to_the_slab_Å": {"Si1–Mo(s)": [2.51], "Si1–Si(s)": [2.55], "H2–Mo(s)": [1.77], "Cl5–Si(s)": [2.19]}, "own_bonds_Å": {"Si1–H2": 1.68, "Si1–H3": 1.48, "Si1–H4": 1.48}, "bader_charge_e": -0.5, "bader_charges_e": {"Si1": 1.89, "H2": -0.5, "H3": -0.6, "H4": -0.61, "Cl5": -0.68}, "work_function_eV": {"the_layer_alone": 5.41, "with_it": 5.34}, "wavenumbers_cm-1": "92i 106 151 170 244 291 454 506 557 656 898 1144 1655 2174 2212", "to_the_nearest_spectators_Å": ["H3–Br(l) 2.53", "Cl5–Br(l) 3.17", "Si1–Br(l) 3.21"], "structure_Å": "Si1 0.00 0.00 1.68; H2 -0.42 1.48 1.01; H3 -0.82 -1.12 2.21; H4 0.89 0.57 2.72; Cl5 -2.72 1.15 2.11; Mo(s) -0.35 0.85 -0.65; Si(s) 1.18 -1.20 -0.24; Si(s) -2.80 1.58 -0.03; Br(l) -2.95 -2.47 2.32; Br(l) -4.95 3.39 1.80; Br(l) 2.48 -2.05 1.70"}}, "notes": ["SiH3Cl* is bound differently on the clean face (Si to 2 Mo and 2 Si; H to 1 Mo (×2)), so the two faces' values are of unlike states.", "In RPBE the reactant lies above the free molecule at this structure, so barriers and rates from that state mean little there."], "doubts": ["Some of these results are doubtful; see the notes after them."], "notes_on_the_results": {"doubts": ["In rev-vdW-DF2 1 of 5 starts of SiH3* didn't stay as they were. The lowest of those bonded to a spectator, or changed or pushed off one, 0.59 eV below the given state, which may be short-lived."]}, "run_times": ["a search for a fragment's layers with the learned potential PET-MAD (92 atoms): 2,892 s on 16 vCPUs (AMD EPYC).", "anneals by molecular dynamics, and relaxations with a learned potential, and not DFT (82 atoms): 86 s on one shared H100.", "relaxations with a learned potential, and not DFT (82 atoms): 2 s on one shared H100.", "rev-vdW-DF2 relaxation of a slab in our DFT code, 5 runs (82 atoms): 75 to 175 s each on 16 vCPUs (AMD EPYC, Intel Xeon).", "rev-vdW-DF2 single point on a slab in our DFT code, with a search for lower electronic states, 4 runs (82 to 87 atoms): 21 to 367 s each on 16 vCPUs (AMD EPYC).", "a search for a fragment's poses with the learned potential PET-MAD (77 atoms): 253 s on 16 vCPUs (AMD EPYC).", "a search for a step's saddles with the learned potential PET-MAD, 2 runs (77 to 87 atoms): 571 to 2,658 s each on 16 vCPUs (AMD EPYC, Intel Xeon).", "a search for a fragment's poses among spectators with the learned potential PET-MAD (87 atoms): 523 s on 16 vCPUs (AMD EPYC).", "rev-vdW-DF2 search for a saddle and its ends in our DFT code, with the learned potential PET-MAD choosing the steps (87 atoms): 624 s on 16 vCPUs (AMD EPYC).", "r²SCAN+rVV10 single point on a slab in our DFT code, with a search for lower electronic states, 2 runs (82 to 87 atoms): 124 to 125 s each on 16 vCPUs (AMD EPYC).", "optB88-vdW single point on a slab in our DFT code, with a search for lower electronic states, 2 runs (82 to 87 atoms): 44 to 63 s each on 16 vCPUs (AMD EPYC).", "RPBE single point on a slab in our DFT code, with a search for lower electronic states, 2 runs (82 to 87 atoms): 66 to 86 s each on 16 vCPUs (Intel Xeon).", "rev-vdW-DF2 force constants of an adsorbate by finite differences in our DFT code (87 atoms): 584 s on 16 vCPUs (Intel Xeon)."]}